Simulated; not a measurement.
{"formula": "Sc2Ga3Sn3", "space_group": "Pmmm", "property": "electric field gradients and quadrupole couplings", "method": {"name": "r²SCAN", "program": "dft", "known_error": "In our tests on 74 crystals, 83 quadrupole couplings of various elements lay typically 10% from the measured ones, and within 25% four times in five, though small ones can be far off."}, "notes": ["The gradients are for atoms at rest. Vzz is the tensor's principal value of largest size. A coupling is the size of eQVzz/h, for the isotope's tabulated quadrupole moment Q (Stone, IAEA, INDC(NDS)-0833, 2021). A site's number counts its element's sites in the structure's order.", "Spin–orbit coupling is left out, which can move the gradients at and beside Sn. In our tests it moved some heavy elements' by next to nothing, and Bi's in Bi₂Se₃ by over half.", "The remaining notes are on the crystal's structure and ground state.", "r²SCAN puts grey tin, the reference for Sn, about 0.1 eV per atom too far below white tin, the metal (against the real difference in Mehl et al., arXiv:2010.07168). So a metal's formation energy can be about 0.1 eV too high for each Sn atom, as our fit to measured intermetallics also finds, with a wide scatter. That changes its energy above the hull only where elemental Sn is a competing phase."], "caution": "Some of these results are doubtful; see the notes after them.", "values": {"sites": {"Sc": {"Vzz_1e21_V_per_m2": -0.38, "asymmetry": 0.74, "isotope": "45Sc", "quadrupole_coupling_size_MHz": 2.02, "highest_NQR_line_MHz": 0.407}, "Ga1": {"Vzz_1e21_V_per_m2": 5.34, "asymmetry": 0.65, "Vzz_axis": "along b", "isotope": "69Ga", "quadrupole_coupling_size_MHz": 22.1, "highest_NQR_line_MHz": 11.8}, "Ga2": {"Vzz_1e21_V_per_m2": 6.98, "asymmetry": 0.1, "Vzz_axis": "along c", "isotope": "69Ga", "quadrupole_coupling_size_MHz": 28.8, "highest_NQR_line_MHz": 14.4}, "Sn1": {"Vzz_1e21_V_per_m2": 11.4, "asymmetry": 0.48}, "Sn2": {"Vzz_1e21_V_per_m2": 13.5, "asymmetry": 0.09}, "Sn3": {"Vzz_1e21_V_per_m2": 10.3, "asymmetry": 0.57}}}, "structure": {"cell": {"a": 4.241, "b": 4.31, "c": 9.095}, "sites": [["Sc", "2q", 0, 0, 0.2381], ["Ga", "1b", 0.5, 0, 0], ["Ga", "2t", 0.5, 0.5, 0.2332], ["Sn", "1d", 0.5, 0, 0.5], ["Sn", "1e", 0, 0.5, 0], ["Sn", "1g", 0, 0.5, 0.5]], "relaxed_in": "r²SCAN", "starting_structure": "a calculated one from the Alexandria database"}, "ground_state": {"method": "r²SCAN", "program": "dft", "energy_above_hull_meV_per_atom": 109, "magnetic_order": "none"}, "notes_on_the_results": {"notes": ["By Löwdin's projections, Ga1's p orbital along the axis of Vzz holds 0.60 electrons, and the two across it 0.77 each on average; Ga2's p orbital along the axis of Vzz holds 0.56 electrons, and the two across it 0.76 each on average. These counts move charge from anions to cations, so they compare only between sites with like neighbours, and to about 0.03 electron. In our tests such counts followed large changes of a gradient, but not always those of about 10%.", "At Sc, Sn1, Sn2 and Sn3, a coarser mesh of k-points may change the gradient by up to a quarter, or by 0.04 × 10²¹ V/m² where it is small."]}, "run_times": {"this_property": ["r²SCAN single point with electric field gradients, 2 runs (8 atoms): 17 s (1,100 k-points) and 18 s (2,352 k-points) on 16 vCPUs.", "r²SCAN single point (8 atoms, 512 k-points): 58 s on 4 vCPUs (Intel Xeon).", "Together these used 13 vCPU-minutes."]}}